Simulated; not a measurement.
{"formula": "Fe3Cu", "space_group": "Cmmm", "property": "orbital make-up of the electronic states", "method": {"name": "r²SCAN, with Löwdin's projections of the states", "program": "our DFT code", "known_error": "In our tests on 61 crystals, our DFT code and VASP agreed within 0.05 eV on a centre and 1 point on a share nine times in ten, but another choice of orbitals often changes a share by 10 to 60% of itself, and typically moves a centre by 0.1 eV, or by 0.3 for an early metal's d and 0.7 for a metal's p."}, "notes": ["Our DFT code projects the states on free atoms' orbitals, made orthogonal by Löwdin's method, and our own script averages over energy, so counts and shares are approximate.", "A shell's centre is the mean energy of the middle 80% of its filled states, over all its element's atoms, and its marks are the means around their 10% and 90% points. Its count includes its share of the bonds, so a formally empty shell has one too.", "Energies are from the Fermi level, and states are counted down to −12 eV. A shell may have gaps between its marks, so its centre is a mean and needn't be a level. Weight in a distant band can pull a mark far out, and the centre too.", "Densities of states are of both spins, and are converged to about 5%, except beside narrow peaks and in dips. Those at the Fermi level are averaged over about 0.1 eV, so beside a steep edge they take in its tail.", "The rest of the states lies in shells that aren't named, such as most elements' outer s, or in no orbital, as between the atoms. Most metals' empty p shells aren't projected on, so their neighbours' counts and shares take in part of that weight.", "The remaining notes are on the crystal's structure and ground state.", "r²SCAN puts the magnetic metals Cr, Fe and Co too low in energy beside many of their compounds, so one that has been made can seem unstable, most of all where that element is among its competing phases.", "r²SCAN can give a metal moments that are too large, or that the real one lacks, and can choose the wrong order."], "caution": "The crystal's structure or ground state is in some doubt; see the notes after the results.", "values": {"filled_shells": {"Fe 3d": {"electrons_per_atom": 6.8, "centre_eV": -2.49, "lower_mark_eV": -4.6, "upper_mark_eV": -0.8}, "Cu 3d": {"electrons_per_atom": 9.7, "centre_eV": -3.27, "lower_mark_eV": -4.6, "upper_mark_eV": -2.0}}, "states_at_the_fermi_level_per_eV_per_atom": 0.45, "mean_states_per_eV_per_atom_in_ranges_from_the_fermi_level": {"−1.5 to 0 eV": 1.13, "−0.3 to 0 eV": 0.57, "0 to 0.3 eV": 0.45, "0 to 1.5 eV": 0.5}, "shares_at_the_fermi_level_percent": {"Fe 3d": 68, "Cu 3d": 8, "the rest": 25}, "states_at_the_fermi_level_per_eV_per_atom_of_its_element": {"Fe 3d": 0.41, "Cu 3d": 0.14}}, "structure": {"cell": {"a": 2.896, "b": 3.981, "c": 8.133}, "sites": [["Fe", "2a", 0, 0, 0], ["Fe", "4l", 0, 0.5, 0.2478], ["Cu", "2d", 0, 0, 0.5]], "relaxed_in": "r²SCAN", "starting_structure": "a calculated one from the Alexandria database"}, "ground_state": {"method": "r²SCAN", "program": "our DFT code", "energy_above_hull_meV_per_atom": 50, "magnetic_order": "ferromagnetic"}, "notes_on_the_results": {"notes": ["Within 1.5 eV of the Fermi level the density of states, per eV and atom and averaged over about 0.1 eV, is highest (1.63) at −1.30 eV. Within 1.5 eV of the Fermi level it is lowest (0.37) at +0.95 eV.", "The remaining notes are on the crystal's structure and ground state.", "Learned potentials relaxed some other structures of this formula and put them higher, and DFT didn't calculate them, so one may still be lower."]}, "run_times": {"this_property": ["Our DFT code, r²SCAN single point with density of states (4 atoms, 1,125 k-points, 6,272-point k-mesh for the density of states, spin-polarised): 33 s on 16 vCPUs (Intel Xeon)."]}}